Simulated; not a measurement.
{"series": "Loss of iBu from Zn(iBu)Z as a radical, in the gas", "what_changes": "the ligand Z, which stays", "about": "These values are gathered from the members' own records, and the series may have further members that aren't given here. A pair of members is compared in the methods that have both. The methods disagree on it if two put it in opposite orders, each by more than any stated margin, and it's otherwise too close to tell if one is within that margin. Signs are counted likewise. A percentage is null where the mean size is within the margin. Agreement between methods doesn't show that they're right.", "quantities": [{"quantity": "the reaction's enthalpy at 298 K, in kJ/mol", "methods_and_checks": ["Single points, in Gaussian bases, on PBE0-D3(BJ) structures, with shared vibrational and spin–orbit terms. CCSD(T) is in a triple-zeta basis, with MP2's correction to quadruple zeta. A member may never have been made. The check that follows covers only the members that are marked as within it. On 36 measured main-group bond enthalpies (nearly all to H, halogens or alkyls, and none of them to Ga or In), ωB97M-V is off by a mean of 10 kJ/mol (3.1%), and passes the marks that were set beforehand."], "members": [{"member": "ZnH(iBu) (Z = H)", "note": "Bonds like this one missed the check: ωB97M-V puts the first bonds of ZnEt2, CdMe2 and HgMe2 15 to 26% over their measured values, and CCSD(T) is high too.", "ωB97M-V": 291.8, "PBE0-D3(BJ)": 277.0, "r²SCAN-D4": 268.6, "ωB97M(2)": 299.3, "CCSD(T)": 311.2}, {"member": "ZnMe(iBu) (Z = Me)", "note": "Bonds like this one missed the check: ωB97M-V puts the first bonds of ZnEt2, CdMe2 and HgMe2 15 to 26% over their measured values, and CCSD(T) is high too.", "ωB97M-V": 291.9, "PBE0-D3(BJ)": 277.2, "r²SCAN-D4": 269.1, "ωB97M(2)": 300.1, "CCSD(T)": 309.0}, {"member": "Zn(iBu)2 (Z = iBu, isobutyl)", "note": "Bonds like this one missed the check: ωB97M-V puts the first bonds of ZnEt2, CdMe2 and HgMe2 15 to 26% over their measured values, and CCSD(T) is high too.", "ωB97M-V": 290.6, "PBE0-D3(BJ)": 274.7, "r²SCAN-D4": 265.3, "ωB97M(2)": 297.8, "CCSD(T)": 305.3}, {"member": "Zn(iBu)Cl (Z = Cl)", "note": "Bonds like this one missed the check: ωB97M-V puts the first bonds of ZnEt2, CdMe2 and HgMe2 15 to 26% over their measured values, and CCSD(T) is high too.", "ωB97M-V": 300.6, "PBE0-D3(BJ)": 286.8, "r²SCAN-D4": 279.7, "ωB97M(2)": 307.3, "CCSD(T)": 320.3}], "agreement": {"margin": 4.0, "all methods": {"on_each_member's_sign": {"agree": 4, "disagree": 0}, "on_each_pair's_order": {"agree": 3, "disagree": 0, "too_close_to_tell": 3}}, "PBE0-D3(BJ) against ωB97M-V": {"on_each_member's_sign": {"agree": 4, "disagree": 0}, "on_each_pair's_order": {"agree": 3, "disagree": 0, "too_close_to_tell": 3}, "mean_difference": -14.8, "mean_absolute_difference_as_percent_of_the_mean_size": 5.0, "mean_absolute_difference_in_changes_between_members_as_percent_of_their_mean_size": 21.3}, "r²SCAN-D4 against ωB97M-V": {"on_each_member's_sign": {"agree": 4, "disagree": 0}, "on_each_pair's_order": {"agree": 3, "disagree": 0, "too_close_to_tell": 3}, "mean_difference": -23.0, "mean_absolute_difference_as_percent_of_the_mean_size": 7.8, "mean_absolute_difference_in_changes_between_members_as_percent_of_their_mean_size": 45.2}, "ωB97M(2) against ωB97M-V": {"on_each_member's_sign": {"agree": 4, "disagree": 0}, "on_each_pair's_order": {"agree": 3, "disagree": 0, "too_close_to_tell": 3}, "mean_difference": 7.4, "mean_absolute_difference_as_percent_of_the_mean_size": 2.5, "mean_absolute_difference_in_changes_between_members_as_percent_of_their_mean_size": 15.9}, "CCSD(T) against ωB97M-V": {"on_each_member's_sign": {"agree": 4, "disagree": 0}, "on_each_pair's_order": {"agree": 3, "disagree": 0, "too_close_to_tell": 3}, "mean_difference": 17.7, "mean_absolute_difference_as_percent_of_the_mean_size": 6.0, "mean_absolute_difference_in_changes_between_members_as_percent_of_their_mean_size": 57.5}}}, {"quantity": "the length of the bond that breaks, in Å", "methods_and_checks": ["Relaxed in PBE0-D3(BJ), in the DFT code. On 33 measured gas-phase bond lengths, PBE0-D3(BJ) is off by a mean of 0.009 Å (0.5%), and passes the marks that were set beforehand."], "members": [{"member": "ZnH(iBu) (Z = H)", "PBE0-D3(BJ)": 1.944}, {"member": "ZnMe(iBu) (Z = Me)", "PBE0-D3(BJ)": 1.944}, {"member": "Zn(iBu)2 (Z = iBu, isobutyl)", "PBE0-D3(BJ)": 1.947}, {"member": "Zn(iBu)Cl (Z = Cl)", "PBE0-D3(BJ)": 1.929}]}]}